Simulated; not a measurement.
{"formula": "Mg4NiO4(OH)2", "space_group": "P-3m1", "property": "effective masses", "method": {"name": "r²SCAN+U+rVV10 without spin–orbit coupling or phonons, as the bare bands' conductivity masses, averaged over each edge's carriers at 300 K", "program": "The DFT code and BoltzTraP2 26.3.1"}, "notes": ["A carrier's mass is the harmonic mean over directions.", "The distance to the next band is the least at one k-point, among the states within 0.1 eV of the edge.", "A density-of-states mass is that of one band with both spins which would hold as many carriers.", "The moments are held in their order, which a real crystal may have lost at 300 K. Another order, even of nearly the same energy, can halve or double a heavy mass.", "Values are capped at 50 mₑ. A heavier mass is only rough, and the interpolation's noise can make it far too light.", "These masses can depend strongly on the U, and with the same U two codes differed by a quarter in one of our tests. Real carriers in such a crystal may hop as small polarons, which are left out.", "Coordinates of k are in the reciprocal axes of the conventional cell.", "The remaining notes are on the crystal's structure and ground state.", "In our tests on oxides of divalent Mn or Ni, the gap in r²SCAN with a U was mostly too narrow, by up to 1.8 eV.", "r²SCAN+U+rVV10 can choose the wrong magnetic order, or give one to a crystal that really has none."], "caution": "Some of these results are doubtful; see the notes after them.", "structure": {"cell": {"a": 3.003, "c": 14.472}, "sites": [["Mg", "2d", "1/3", "2/3", 0.1642], ["Mg", "2d", "1/3", "2/3", 0.6684], ["Ni", "1a", 0, 0, 0], ["O", "2c", 0, 0, 0.2478], ["O", "2d", "1/3", "2/3", 0.405], ["O", "2d", "1/3", "2/3", 0.9171], ["H", "2d", "1/3", "2/3", 0.4712]], "relaxed_in": "r²SCAN+U+rVV10 (U = 2.4 eV on Ni)", "starting_structure": "a calculated one, made by putting other elements into a structure from the Materials Project or the Crystallography Open Database and relaxing it with the learned potential PET-OMat"}, "values": {"electron_mass_mₑ": 4.0, "electron_masses_by_direction_mₑ": {"in the ab plane": 2.7, "along c": "over 50"}, "electron_density_of_states_mass_mₑ": 6.8, "effective_density_of_conduction_states_at_300_K_per_cm3": 4.4e+20, "conduction_bottom_at": "near k = (0.18, 0.01, 0.35)", "distance_to_the_next_conduction_band_of_its_spin_eV": 0.1, "distance_to_the_conduction_bottom_of_the_other_spin_eV": 0.14, "hole_mass_mₑ": 2.7, "hole_masses_by_direction_mₑ": {"in the ab plane": 1.8, "along c": "over 50"}, "hole_density_of_states_mass_mₑ": 3.0, "effective_density_of_valence_states_at_300_K_per_cm3": 1.3e+20, "valence_top_at": "A", "distance_to_the_next_valence_band_of_its_spin_eV": 0.0, "distance_to_the_valence_top_of_the_other_spin_eV": 0.54}, "ground_state": {"method": "r²SCAN+U+rVV10", "program": "dft", "energy_above_hull_meV_per_atom": 24, "magnetic_order": "ferromagnetic", "kind_of_order_is_decided_in_this_method": false}, "notes_on_the_results": {"notes": ["Electrons, whose edge lies at a point near k = (0.18, 0.01, 0.35): 2.72 mₑ in the ab plane and 150 along c, with a harmonic mean of 4.04. Their density-of-states mass, that of one band with both spins which would hold as many carriers as all their valleys do, is 6.76 mₑ. At the edge's own wavevector, the next band of its spin lies 0.28 eV higher. Among the states within 0.1 eV of the edge, that vertical distance falls to about 0.10 eV. The other spin's edge lies about 0.14 eV higher.", "Holes, whose edge lies at A: 1.82 mₑ in the ab plane and 24000 along c, with a harmonic mean of 2.73. Their density-of-states mass, that of one band with both spins which would hold as many carriers as all their valleys do, is 3.03 mₑ. Two bands of one spin meet at the edge, to within 5 meV. The other spin's edge lies about 0.54 eV lower.", "HSE06 puts the conduction bottom at Γ, so the electrons' masses may differ from these.", "HSE06 puts the valence top at Γ, so the holes' masses may differ from these.", "The remaining notes are on the crystal's structure and ground state.", "The magnetic order is undecided, since the lowest states are too close to rank with confidence."], "on_the_method": {"known_error": "We have no test on magnets or on bands as narrow as its electrons', whose masses depend strongly on the functional and the U, and whose real carriers often hop as small polarons."}}, "run_times": {"this_property": ["r²SCAN+U+rVV10 single point with band energies, 6 runs (13 atoms, 450 k-points, spin-polarised): from 10 s (bands at 62 k-points) to 43 s (bands at 320 k-points) on 16 vCPUs (Intel Xeon), summing to 2.0 min.", "BoltzTraP2, band interpolation and Boltzmann transport (13 atoms, 6 bands, 280 irreducible k-points): 7 s on 4 vCPUs (AMD EPYC).", "Together these used 33 vCPU-minutes."]}}